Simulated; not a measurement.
{"formula": "Zn3BeO4", "space_group": "I-42m", "property": "relaxed structure and formation energy", "method": {"name": "r²SCAN", "program": "dft", "known_error": "On oxides and halides in our tests, it missed measured formation enthalpies by 0.07 eV per atom and volumes by 1% on average. Its competing phases and elements may have used any of our builds. Put on one zero, their energies agreed within 0.13 meV per atom in nine of ten, but about one magnetic run in fifty ended in another state."}, "notes": ["A learned potential took the relaxation's first steps, and DFT finished it. No distortion of lower symmetry was looked for, except any that an order of spins or orbitals brings, so the crystal may be unstable against one.", "The hull is built from a list of measured and predicted phases of these elements, in the same method. Most of those were relaxed by a learned potential and then loosely by DFT, which in a few left the potential's cell as it was.", "A label such as Zn1 counts that element's sites, in the structure's order.", "The formation energy is relative to hcp Zn, hcp Be and O₂ molecules.", "The relaxed crystal is itself among the listed phases, one from the Materials Project.", "The gap of an oxide of Zn, Cd, In or tetravalent Sn in r²SCAN is often half the real one."], "values": {"formation_energy_eV_per_atom": -1.933, "energy_above_hull_meV_per_atom": 39, "cohesive_energy_eV_per_atom": 4.38, "band_gap_eV": 2.14, "gap_is_direct": true, "least_direct_gap_eV": 2.14, "density_g_per_cm3": 5.42, "volume_Å3_per_atom": 10.31, "magnetic_order": "none", "dimensions_of_bonding": 3, "is_polar": false, "nearest_neighbours_Å": {"Be–O": 1.66, "Zn–O": 1.96}, "neighbours": {"Zn1": "4 O at 1.98 Å [ZnO₄ tetrahedron, angles 104 to 122°]", "Zn2": "4 O at 1.96 Å [ZnO₄ tetrahedron, angles 105 to 112°]", "Be": "4 O at 1.66 Å [BeO₄ tetrahedron]", "O": "1 Be at 1.66 Å and 3 Zn (2 at 1.96 and 1 at 1.98 Å)"}, "shortest_distances_of_other_pairs_Å": {"Zn–Zn": 3.07, "Zn–Be": 3.07}, "lowest_mixture_of_other_formulas": [{"formula": "ZnO", "space_group": "P6_3mc", "share_of_atoms": 0.75, "formation_energy_eV_per_atom": -1.636, "structure_is_from": "the Materials Project"}, {"formula": "BeO", "space_group": "P6_3mc", "share_of_atoms": 0.25, "formation_energy_eV_per_atom": -2.978, "structure_is_from": "the Materials Project"}], "energy_above_that_mixture_meV_per_atom": 39}, "structure": {"cell": {"a": 4.375, "c": 8.617}, "sites": [["Zn", "2a", 0, 0, 0], ["Zn", "4d", 0, 0.5, 0.25], ["Be", "2b", 0, 0, 0.5], ["O", "8i", 0.2196, 0.2196, 0.3884]], "relaxed_in": "r²SCAN", "before_relaxation": {"source": "a calculated one from the Materials Project", "space_group": "I-42m", "cell": {"a": 4.428, "c": 8.792}, "sites": [["Zn", "2a", 0, 0, 0], ["Zn", "4d", 0, 0.5, 0.25], ["Be", "2b", 0, 0, 0.5], ["O", "8i", 0.2183, 0.2183, 0.3889]]}}, "notes_on_the_results": {"notes": ["Through its 4 O, each Zn shares corners with 8 Zn (Zn–O–Zn 102 to 104°) and 4 Be. Through its 4 O, Be shares corners with 12 Zn.", "Another structure of this formula, one from Alexandria in space group Pmn2_1, lies 16 meV per atom below the crystal. That structure has a formation energy of −1.948 eV per atom and 10.3 Å³ per atom, and is listed with 16 atoms in its primitive cell. On its own mesh of k-points, that structure's gap is 2.2 eV in r²SCAN.", "No moments survive from a start with parallel spins.", "The band gap is direct, at Γ."]}, "run_times": {"relaxation_and_ground_state": ["The learned potential PET-MAD, first guess at the structure, which DFT may not use (8 atoms): 10 s on 4 vCPUs (Intel Xeon).", "r²SCAN single point, 2 runs (8 atoms): 6 s (432 k-points) and 11 s (128 k-points, spin-polarised) on 4 vCPUs (Intel Xeon).", "r²SCAN relaxation (8 atoms, 128 k-points, 5 steps): 6 s on 4 vCPUs (Intel Xeon 6975P-C).", "r²SCAN single point with band energies, 2 runs (8 atoms, 128 k-points): 5 s (bands at 3 k-points) and 16 s (bands at 70 k-points) on 4 vCPUs.", "Together these used 3.6 vCPU-minutes."]}}